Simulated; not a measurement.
{"formula": "BaZn2Sn2", "space_group": "P4/nmm", "property": "Seebeck coefficient against doping and temperature", "of": {"carriers": "electrons"}, "method": {"name": "Boltzmann equation at a constant relaxation time, on r²SCAN's bands with spin–orbit coupling", "program": "The DFT code and BoltzTraP2 26.3.1", "known_error": "In our tests on six undoped semimetals at 300 K, it had the wrong sign in four, and missed the measured coefficients by 9 to 177 μV/K. In later tests with the DFT code on ScAs and WSi₂, whose bands overlap by over 1 eV, it had the right signs, and missed their small coefficients by up to 7 μV/K. Our only test on a doped crystal whose bands overlap by over 0.1 eV in r²SCAN was Cu₃SbSe₄, which is really a semiconductor, and there it missed measured coefficients by up to 340 μV/K."}, "notes": ["Each mass is that of one parabolic band with as many electrons and the same conductivity or Seebeck coefficient. Those are of the electrons alone, and count the undoped crystal's own among them.", "While one sign of carrier conducts, the coefficient depends on how the relaxation time changes with energy, and not on its length. The second set of values has scattering in proportion to the density of states, which in doped crystals missed measurements by more, nearly always falling short, and sometimes had the wrong sign. Among undoped semimetals it had the measured sign in CoSi, NbP, NbAs, TaAs and ScAs, but on r²SCAN's bands not in Fe₂VAl.", "Doping only moves the Fermi level in the static crystal's bands, which is crude at 10²¹ per cm³. Phonon drag and polarons are left out, and whether the crystal can be so doped or so heated isn't calculated."], "caution": "Some of these results are doubtful; see the notes after them.", "structure": {"origin_choice": 2, "cell": {"a": 4.765, "c": 11.27}, "sites": [["Ba", "2c", 0.25, 0.25, 0.2421], ["Zn", "2a", 0.75, 0.25, 0], ["Zn", "2c", 0.25, 0.25, 0.6346], ["Sn", "2b", 0.75, 0.25, 0.5], ["Sn", "2c", 0.25, 0.25, 0.8723]], "relaxed_in": "r²SCAN", "starting_structure": "a measured one from the Crystallography Open Database"}, "values": {"seebeck_coefficient_microvolt_per_K": null}, "ground_state": {"method": "r²SCAN", "program": "dft", "energy_above_hull_meV_per_atom": 0, "magnetic_order": "none"}, "notes_on_the_results": {"notes": ["The interpolation misses further points by about 20 meV, which is more than our check allows. So the figures are only a guide, and aren't counted as this crystal's values.", "The undoped crystal's own electrons and holes change the coefficient by 10 μV/K or more up to 10²⁰ per cm³ at 300 K, up to 10²¹ at 600 K and up to 10²¹ at 900 K, and the second set's often at heavier doping and lower temperature too. Those values hang on the overlap, and on giving electrons and holes the same relaxation time. r²SCAN can close a real gap.", "The bands have an overlap of 0.82 eV, against an overlap of 0.85 eV without spin–orbit coupling. A narrow gap or an overlap can change much with the method, and these results with it.", "Within 0.3 eV of their bottom, the conduction bands have minima at a point near k = (0.46, 0, 0.06) (4 valleys), at a point near k = (0.4, 0.06, 0) (8 valleys), at a point near k = (0.21, 0.15, 0.5) (4 valleys, 0.05 eV higher), at a point near k = (0.33, 0.08, 0.5) (8 valleys, 0.06 eV higher) and further off at other points. Here k is in the reciprocal axes of the conventional cell. Valleys with a barrier of under 15 meV between them count as one.", "BoltzTraP2 interpolated the bands from 620 k-points that symmetry leaves distinct, and misses further points in and around the overlap by about 20 meV.", "If the real crystal has a gap, even HSE06 may leave it too narrow or closed, since the structure was relaxed without one, which can move the bonds that set it.", "The undoped values hang on the overlap, and the coefficient above all on the assumption that electrons and holes have the same relaxation time.", "The values without an axis are for grains of all orientations side by side. It can conduct under 5% as well along c as it does at best, so the coefficient there is of little use, and a few carriers of the other sign can set it.", "The highest power factor is sought among the dopings of 10¹⁷ to 10²¹ per cm³ that give the coefficient the carriers' own sign, and leave the Fermi level within 0.5 eV of the overlap. At 300, 600 and 900 K it is still rising at one of those limits. At 300, 600 and 900 K its coefficient is under 100 μV/K in size, so the carriers' own conduction of heat would leave a poor thermoelectric."]}, "run_times": {"this_property": ["r²SCAN+SOC single point with band energies, 4 runs (10 atoms, 196 k-points): from 16 s (bands at 26 k-points) to 1.7 min (bands at 252 k-points) on 16 vCPUs (AMD EPYC), summing to 4.1 min.", "BoltzTraP2, band interpolation and Boltzmann transport (10 atoms, 12 bands, 620 irreducible k-points): 10 s on 4 vCPUs (Intel Xeon).", "BoltzTraP2, band interpolation and search for valleys (10 atoms, 12 bands, 620 irreducible k-points): 8 s on 4 vCPUs (Intel Xeon).", "Together these used 67 vCPU-minutes."]}}